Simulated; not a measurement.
{"formula": "BiNiCrO5", "space_group": "P-1", "property": "magnetic ground state among collinear orders", "method": {"name": "r²SCAN+U (U = 2.4 eV on Ni and 1 eV on Cr)", "program": "dft", "known_error": "On oxides and halides with a U in our tests, it told rightly whether a magnet has a net moment or is an antiferromagnet in 158 of 184, missed measured ordered moments by 0.3 μB on average, and gave an order to 10 of 11 that really have none. Its competing phases and elements may have used any of our builds. Put on one zero, their energies agreed within 0.13 meV per atom in nine of ten, but about one magnetic run in fifty ended in another state."}, "notes": ["The moments are spins alone, and a site's is that within a sphere whose radius is about 0.4 of its atom's shortest bond.", "A label such as O1 counts that element's sites, in the structure's order.", "The values with spin–orbit coupling rest on a further run, with no atom moved and the spins started along c. All the others leave it out.", "In our tests on oxides, the gap in r²SCAN with a U missed measured ones by 0.5 eV on average, and was about as often too wide as too narrow."], "caution": "Some of these results are doubtful; see the notes after them.", "values": {"magnetic_order": "ferrimagnetic", "kind_of_order_is_decided_in_this_method": true, "net_moment_μB_per_formula_unit": 1.0, "magnetisation_T": 0.11, "site_moments_μB": {"Ni": 1.68, "Cr": -0.75, "O1": 0.05, "O3": 0.08, "O4": 0.06}, "with_spin_orbit": {"sizes_of_spin_moments_μB": {"Ni": 1.68, "Cr": 0.74}, "net_spin_moment_μB_per_formula_unit": 1.0}, "without_it_on_the_same_k_points": {"sizes_of_spin_moments_μB": {"Ni": 1.68, "Cr": 0.75}, "net_spin_moment_μB_per_formula_unit": 1.0}, "list_of_orders": [{"order": "the ground state's order (spins opposed in none of the Ni–Ni pairs at 3.16 Å, all of the Cr–Ni pairs at 3.27 Å, all at 3.42 Å, all at 3.46 Å and all at 3.51 Å)", "energy_meV_per_magnetic_atom": -24}, {"order": "spins opposed in all of the Ni–Ni pairs at 3.16 Å, all of the Cr–Ni pairs at 3.27 Å, all at 3.42 Å, all at 3.46 Å and all at 3.51 Å", "energy_meV_per_magnetic_atom": -22}, {"order": "spins opposed in none of the Ni–Ni pairs at 3.16 Å, all of the Cr–Ni pairs at 3.27 Å, all at 3.42 Å, all at 3.46 Å and none at 3.51 Å", "energy_meV_per_magnetic_atom": -22}, {"order": "parallel spins", "energy_meV_per_magnetic_atom": 0}]}, "structure": {"cell": {"a": 5.22, "b": 6.76, "c": 6.804, "alpha": 111.32, "beta": 106.32, "gamma": 96.34}, "sites": [["Bi", "2i", 0.1029, 0.2636, 0.0321], ["Ni", "2i", 0.3312, 0.8593, 0.7372], ["Cr", "2i", 0.34, 0.3119, 0.6095], ["O", "2i", 0.0809, 0.2773, 0.3748], ["O", "2i", 0.2369, 0.1412, 0.7229], ["O", "2i", 0.2692, 0.9961, 0.0524], ["O", "2i", 0.3676, 0.735, 0.4283], ["O", "2i", 0.4136, 0.5835, 0.7948]], "relaxed_in": "r²SCAN+U (U = 2.4 eV on Ni and 1 eV on Cr)", "starting_structure": "a calculated one from the Open Quantum Materials Database"}, "ground_state": {"method": "r²SCAN+U", "program": "dft", "energy_above_hull_meV_per_atom": 50}, "notes_on_the_results": {"notes": ["By their coarse meshes of k-points, the list's energies can be several meV off.", "Spins are parallel out to 3.21 Å, and opposed in all of the Cr–Ni pairs at 3.25 Å and in all at 3.41 Å.", "This is the lowest state found from 40 collinear starts. The list's distances and energies, per Ni or Cr atom, are from rougher runs with fewer k-points, on the structure relaxed from parallel spins. With the two compared states relaxed and with the full k-points, this state lies 28 meV per Ni or Cr atom below parallel spins. The list leaves out further states, from −21 up.", "The electrons with a U may settle in several states, and this is the lowest that a search found in this cell."]}}